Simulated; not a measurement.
{"formula": "Hf2ZrCo", "space_group": "Cmcm", "property": "altermagnetism and spin splitting", "method": {"name": "r²SCAN", "program": "dft", "known_error": "Its classing of a given order agreed with a second analysis for all 137 antiferromagnets in our tests, so it is as sure as the calculated order and structure."}, "notes": ["The values leave out spin–orbit coupling.", "The remaining notes are on the crystal's structure and ground state.", "r²SCAN puts the magnetic metals Cr, Fe and Co too low in energy beside many of their compounds, so one that has been made can seem unstable, most of all where that element is among its competing phases."], "caution": "The crystal's structure or ground state is in some doubt; see the notes after the results.", "structure": {"cell": {"a": 3.233, "b": 10.943, "c": 8.804}, "sites": [["Hf", "8f", 0, 0.1363, 0.0589], ["Zr", "4c", 0, 0.4263, 0.25], ["Co", "4c", 0, 0.7333, 0.25]], "relaxed_in": "r²SCAN", "starting_structure": "a calculated one from the Alexandria database"}, "values": {"is_altermagnet": false, "largest_spin_moment_within_a_sphere_μB": 0.84}, "ground_state": {"method": "r²SCAN", "program": "dft", "energy_above_hull_meV_per_atom": 68, "magnetic_order": "antiferromagnetic"}, "notes_on_the_results": {"notes": ["In the calculated order, spins are parallel out to 4.70 Å, and opposed in all of the Co–Co pairs at 5.71 Å and in none at 6.47 Å. The real crystal's pattern can be another.", "It isn't an altermagnet, since a translation takes one spin's atoms to the other's, which makes the two spins' bands the same at every k-point. None of the orders that were searched is one.", "The remaining notes are on the crystal's structure and ground state.", "DFT often gives a metal weak moments that the real one lacks, so this one's may not be real."]}}